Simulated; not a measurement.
{"material": "amorphous Al₀.₇Y₀.₃O₁.₅ on 3C-SiC", "family": "amorphous insulators on silicon, germanium and other cubic channels", "design": {"channel": "3C-SiC", "host": "Al", "guest": "Y", "share": 0.3, "nitrogen": 0}, "what": "one periodic stack of amorphous Al₀.₇Y₀.₃O₁.₅ and 3C-SiC(001), with two interfaces", "formula": "Al25Y11C60O74Si70", "method": "A stack is periodic, with two abrupt interfaces on 3C-SiC(001), and has no native oxide, interlayer, hydrogen or fixed charge. Both of the channel's faces end in Si. The insulator has just enough extra anions to take the electrons of the faces' cut bonds. The insulator was melted and quenched between the faces by the learned potential PET-MAD, with every mass set to 25 u, under restraints that keep the channel whole, its back bonds free of anions, the anions apart and the film unpolarised. Then r²SCAN relaxed it for up to about eight steps at one k-point, with the channel's inner planes held, and lined up the two sides by the potentials at their atoms. The insulator's edges are medians over 6 cells of the glass alone, which PET-MAD quenched and r²SCAN relaxed. They are from PBE0 with 1/ε∞ of exact exchange, in one snapshot of PET-MAD's zero-point and 300 K vibrations. The channel's edges are HSE06's at r²SCAN's lattice, with the valence edge raised as spin–orbit coupling raises r²SCAN's. The code is our DFT code, but for the channel's lattice and spin–orbit shift and the glass's ε∞, which are VASP's.", "check_against_measurements": {"summary": "This method failed its check, against internal photoemission from one group on 12 channels and photoemission from seven groups on silicon. Between channels, a change in the insulator's conduction edge over the channel's valence edge was 0.68 eV off (root mean square), where 0.5 was allowed and predicting no change gives 0.70. A change of insulator was 0.69 eV off for electrons, against 0.64, and 0.87 for holes, against 0.92. Without silica, both were about twice as far off as predicting no change. Against internal photoemission, the conduction edges of insulators other than silica lay 0.5 eV too low on silicon, on average, and 0.5 eV too high on germanium. Barriers for holes were 0.7 eV too high on average, and Al₂O₃'s and HfO₂'s on silicon 0.9 to 2.3 eV too high. Nine of the alloy channels weren't compared, SiGe among them. The channel's gap, which the barrier for electrons subtracts, is unchecked, as are the density, the permittivity and the bonds.", "properties": {}}, "caveats": ["The potential feels no long-range field, and it sets where the ions near the interface end up, and so the interface's dipole. Melting eight pairs again in r²SCAN moved their mean barriers by up to 0.7 eV, and the standard errors leave that out.", "A stack has a gap if r²SCAN gives it over 0.3 eV at its one k-point. The others are averaged in, and the mean is unsound if they are the majority.", "By our own rule, a cell is partly crystallised if its cations' strongest Bragg peak is over half a perfect crystal's. Glassy ones have 0.15 to 0.4 of it, and some lie between.", "The hybrid's gaps of these glasses can miss those of real films by about 2 eV either way. Silica's is 9.9 eV against a measured 8.9 (Afanas'ev and Stesmans, 2000)."], "this_stack": {"electron_barrier_ev": 3.255, "hole_barrier_ev": 1.104, "r2scan_gap_at_one_k_point_ev": 2.22}, "mean_of_all_stacks": {"electron_barrier_ev": 2.552, "hole_barrier_ev": 1.806, "percent_with_a_gap": 100.0}, "partly_crystallised": false, "strongest_bragg_peak_of_the_cations": 0.239, "mean_atom_of_the_channel_faces": {"bonds_to_insulator_anions": 2.1, "bonds_to_insulator_cations": 0.0, "bonds_along_the_face": 0.0, "share_with_under_four_bonds": 0.0}, "largest_force_left_ev_angstrom": 0.086, "quench_ps": 14.1, "structure_from_learned_potential": {"lattice_angstrom": [[8.708, 4.354, 0.0], [-4.354, 8.708, 0.0], [0.0, 0.0, 29.383]], "sites_fractional": [["Si", 0.021, 0.0178, 0.4487], ["Si", 0.3076, 0.1023, 0.4407], ["Si", 0.224, 0.3955, 0.449], ["Si", 0.5034, 0.5006, 0.441], ["Si", 0.3905, 0.7984, 0.4373], ["Si", 0.6779, 0.8807, 0.4458], ["Si", 0.5882, 0.1936, 0.4415], ["Si", 0.8664, 0.3029, 0.4493], ["Si", 0.7838, 0.5919, 0.44], ["Si", 0.0962, 0.7119, 0.4548], ["C", 0.2549, 0.252, 0.4063], ["C", 0.3494, 0.9516, 0.404], ["C", 0.4501, 0.6492, 0.4049], ["C", 0.549, 0.3471, 0.4057], ["C", 0.6512, 0.0407, 0.4094], ["C", 0.7414, 0.7482, 0.4065], ["C", 0.841, 0.4452, 0.4064], ["C", 0.9528, 0.1599, 0.4118], ["C", 0.0466, 0.8553, 0.4121], ["C", 0.145, 0.549, 0.4149], ["Si", 0.1, 0.2046, 0.3714], ["Si", 0.1949, 0.9001, 0.3702], ["Si", 0.293, 0.5981, 0.3715], ["Si", 0.3997, 0.3002, 0.3689], ["Si", 0.501, 0.9984, 0.3689], ["Si", 0.5969, 0.6995, 0.3681], ["Si", 0.6974, 0.3976, 0.3687], ["Si", 0.8039, 0.099, 0.3723], ["Si", 0.8998, 0.8022, 0.3719], ["Si", 0.9994, 0.4983, 0.3731], ["C", 0.15, 0.05, 0.3334], ["C", 0.45, 0.15, 0.3334], ["C", 0.35, 0.45, 0.3334], ["C", 0.65, 0.55, 0.3334], ["C", 0.55, 0.85, 0.3334], ["C", 0.85, 0.95, 0.3334], ["C", 0.75, 0.25, 0.3334], ["C", 0.05, 0.35, 0.3334], ["C", 0.95, 0.65, 0.3334], ["C", 0.25, 0.75, 0.3334], ["Si", 0.0, 0.0, 0.2964], ["Si", 0.3, 0.1, 0.2964], ["Si", 0.2, 0.4, 0.2964], ["Si", 0.5, 0.5, 0.2964], ["Si", 0.4, 0.8, 0.2964], ["Si", 0.7, 0.9, 0.2964], ["Si", 0.6, 0.2, 0.2964], ["Si", 0.9, 0.3, 0.2964], ["Si", 0.8, 0.6, 0.2964], ["Si", 0.1, 0.7, 0.2964], ["C", 0.25, 0.25, 0.2593], ["C", 0.35, 0.95, 0.2593], ["C", 0.45, 0.65, 0.2593], ["C", 0.55, 0.35, 0.2593], ["C", 0.65, 0.05, 0.2593], ["C", 0.75, 0.75, 0.2593], ["C", 0.85, 0.45, 0.2593], ["C", 0.95, 0.15, 0.2593], ["C", 0.05, 0.85, 0.2593], ["C", 0.15, 0.55, 0.2593], ["Si", 0.1, 0.2, 0.2223], ["Si", 0.2, 0.9, 0.2223], ["Si", 0.3, 0.6, 0.2223], ["Si", 0.4, 0.3, 0.2223], ["Si", 0.5, 1.0, 0.2223], ["Si", 0.6, 0.7, 0.2223], ["Si", 0.7, 0.4, 0.2223], ["Si", 0.8, 0.1, 0.2223], ["Si", 0.9, 0.8, 0.2223], ["Si", 1.0, 0.5, 0.2223], ["C", 0.15, 0.05, 0.1852], ["C", 0.45, 0.15, 0.1852], ["C", 0.35, 0.45, 0.1852], ["C", 0.65, 0.55, 0.1852], ["C", 0.55, 0.85, 0.1852], ["C", 0.85, 0.95, 0.1852], ["C", 0.75, 0.25, 0.1852], ["C", 0.05, 0.35, 0.1852], ["C", 0.95, 0.65, 0.1852], ["C", 0.25, 0.75, 0.1852], ["Si", 0.0, 0.0, 0.1482], ["Si", 0.3, 0.1, 0.1482], ["Si", 0.2, 0.4, 0.1482], ["Si", 0.5, 0.5, 0.1482], ["Si", 0.4, 0.8, 0.1482], ["Si", 0.7, 0.9, 0.1482], ["Si", 0.6, 0.2, 0.1482], ["Si", 0.9, 0.3, 0.1482], ["Si", 0.8, 0.6, 0.1482], ["Si", 0.1, 0.7, 0.1482], ["C", 0.25, 0.25, 0.1111], ["C", 0.35, 0.95, 0.1111], ["C", 0.45, 0.65, 0.1111], ["C", 0.55, 0.35, 0.1111], ["C", 0.65, 0.05, 0.1111], ["C", 0.75, 0.75, 0.1111], ["C", 0.85, 0.45, 0.1111], ["C", 0.95, 0.15, 0.1111], ["C", 0.05, 0.85, 0.1111], ["C", 0.15, 0.55, 0.1111], ["Si", 0.1032, 0.2057, 0.0727], ["Si", 0.1991, 0.9058, 0.0753], ["Si", 0.3004, 0.596, 0.0731], ["Si", 0.3983, 0.3018, 0.0711], ["Si", 0.5012, 0.9977, 0.0762], ["Si", 0.6009, 0.6956, 0.0746], ["Si", 0.6973, 0.4011, 0.0738], ["Si", 0.8017, 0.0996, 0.0753], ["Si", 0.8995, 0.8021, 0.0753], ["Si", 0.0003, 0.5027, 0.0743], ["C", 0.1555, 0.0573, 0.0344], ["C", 0.4525, 0.1419, 0.0388], ["C", 0.3498, 0.4511, 0.0287], ["C", 0.6472, 0.5492, 0.0346], ["C", 0.5537, 0.8483, 0.0395], ["C", 0.854, 0.9519, 0.0365], ["C", 0.7521, 0.2474, 0.0385], ["C", 0.0525, 0.3577, 0.0348], ["C", 0.9469, 0.6554, 0.0379], ["C", 0.2462, 0.7535, 0.0412], ["Si", 0.0022, 0.0122, 0.0006], ["Si", 0.3191, 0.0828, 0.9968], ["Si", 0.1851, 0.4292, 0.9915], ["Si", 0.5085, 0.5128, 0.9884], ["Si", 0.3983, 0.7967, 0.0075], ["Si", 0.7033, 0.8912, 0.0031], ["Si", 0.6033, 0.1869, 0.005], ["Si", 0.8976, 0.307, 0.0031], ["Si", 0.7998, 0.6002, 0.0012], ["Si", 0.0967, 0.7155, 0.0052], ["O", 0.1797, 0.0425, 0.4719], ["O", 0.0045, 0.7473, 0.8868], ["O", 0.5314, 0.2935, 0.7299], ["Al", 0.3791, 0.2616, 0.6137], ["O", 0.0215, 0.6265, 0.8045], ["O", 0.8899, 0.8623, 0.5741], ["O", 0.952, 0.0589, 0.7377], ["O", 0.3505, 0.9265, 0.9784], ["O", 0.8353, 0.6114, 0.5585], ["O", 0.0594, 0.213, 0.6647], ["Y", 0.8758, 0.4175, 0.8036], ["Al", 0.1561, 0.2853, 0.5486], ["O", 0.5274, 0.4885, 0.6176], ["O", 0.5013, 0.5587, 0.7135], ["Al", 0.1186, 0.871, 0.9092], ["O", 0.1804, 0.8874, 0.7657], ["Al", 0.8985, 0.4374, 0.5505], ["Al", 0.5168, 0.4101, 0.6781], ["O", 0.4482, 0.1446, 0.4694], ["O", 0.7151, 0.1311, 0.7665], ["O", 0.7816, 0.3117, 0.5725], ["O", 0.832, 0.97, 0.8971], ["Al", 0.6427, 0.6899, 0.7939], ["O", 0.3418, 0.1629, 0.9512], ["Y", 0.8447, 0.0803, 0.5574], ["Al", 0.5677, 0.8695, 0.5331], ["O", 0.9365, 0.4029, 0.732], ["O", 0.3251, 0.4188, 0.7763], ["O", 0.6182, 1.0, 0.5698], ["Al", 0.8889, 0.7561, 0.5227], ["O", 0.2497, 0.5611, 0.8757], ["O", 0.7223, 0.2325, 0.4715], ["Al", 0.1048, 0.7572, 0.6662], ["O", 0.5679, 0.5219, 0.9333], ["O", 0.6918, 0.76, 0.7407], ["Y", 0.3743, 0.7809, 0.7398], ["O", 0.1903, 0.7832, 0.6086], ["O", 0.2523, 0.668, 0.6876], ["O", 0.7317, 0.8454, 0.4999], ["Al", 0.6578, 0.3653, 0.6099], ["O", 0.9133, 0.2015, 0.8235], ["Al", 0.6431, 0.8712, 0.691], ["O", 0.2001, 0.2612, 0.8505], ["Y", 0.2136, 0.89, 0.5487], ["O", 0.3353, 0.0838, 0.6229], ["Y", 0.3941, 0.6818, 0.6241], ["O", 0.989, 0.743, 0.7189], ["Al", 0.499, 0.4503, 0.7625], ["O", 0.4236, 0.7947, 0.5554], ["O", 0.6549, 0.04, 0.9745], ["Y", 0.3439, 0.0751, 0.8807], ["O", 0.9738, 0.4441, 0.8704], ["O", 0.8501, 0.4514, 0.9757], ["Al", 0.8535, 0.7197, 0.6095], ["O", 0.9761, 0.6401, 0.6429], ["O", 0.7519, 0.7496, 0.9753], ["Al", 0.2843, 0.2531, 0.7959], ["O", 0.643, 0.5504, 0.469], ["O", 0.3702, 0.4572, 0.4704], ["O", 0.3412, 0.3572, 0.6632], ["O", 0.7092, 0.7276, 0.8484], ["O", 0.1765, 0.3573, 0.9419], ["Al", 0.2711, 0.3872, 0.8887], ["Al", 0.0272, 0.7856, 0.7745], ["Al", 0.5381, 0.0305, 0.6267], ["O", 0.0661, 0.7693, 0.509], ["O", 0.4915, 0.8615, 0.653], ["O", 0.1331, 0.9497, 0.6747], ["O", 0.4648, 0.7064, 0.8049], ["O", 0.6971, 0.0319, 0.6646], ["O", 0.1147, 0.045, 0.903], ["O", 0.283, 0.8439, 0.8894], ["Al", 0.8658, 0.0631, 0.7892], ["O", 0.2655, 0.7541, 0.4691], ["Al", 0.075, 0.5922, 0.8613], ["O", 0.4215, 0.139, 0.8055], ["Al", 0.1521, 0.0853, 0.6337], ["O", 0.5539, 0.22, 0.622], ["O", 0.7163, 0.3934, 0.6673], ["Al", 0.6783, 0.0486, 0.9083], ["O", 0.9115, 0.8943, 0.8088], ["Y", 0.8285, 0.2016, 0.6965], ["O", 0.1977, 0.1882, 0.7476], ["O", 0.9115, 0.6505, 0.4694], ["Al", 0.8528, 0.8266, 0.862], ["Al", 0.1252, 0.0294, 0.7298], ["O", 0.4359, 0.6703, 0.9749], ["O", 0.6614, 0.5032, 0.7888], ["Al", 0.5366, 0.1237, 0.7584], ["Y", 0.8208, 0.5986, 0.7004], ["O", 0.5182, 0.8562, 0.4699], ["O", 0.7291, 0.7439, 0.6513], ["O", 0.4378, 0.322, 0.8842], ["O", 0.0504, 0.3989, 0.5752], ["O", 0.1396, 0.587, 0.9741], ["O", 0.9236, 0.0178, 0.4924], ["O", 0.5368, 0.9563, 0.891], ["O", 0.9462, 0.1599, 0.9745], ["O", 0.0568, 0.8605, 0.9729], ["Y", 0.46, 0.7217, 0.8814], ["Y", 0.1603, 0.3784, 0.7056], ["O", 0.0934, 0.1015, 0.5741], ["O", 0.5602, 0.3217, 0.9762], ["O", 0.509, 0.9624, 0.7326], ["O", 0.9106, 0.3834, 0.4938], ["Y", 0.9843, 0.2191, 0.8914], ["Al", 0.5831, 0.3481, 0.9153], ["O", 0.7113, 0.2272, 0.9045], ["O", 0.1539, 0.3118, 0.4889], ["O", 0.3245, 0.3025, 0.5616]]}, "structure_after_r2scan": {"lattice_angstrom": [[8.708, 4.354, 0.0], [-4.354, 8.708, 0.0], [0.0, 0.0, 29.383]], "sites_fractional": [["Si", 0.0197, 0.0175, 0.4491], ["Si", 0.3072, 0.1021, 0.4407], ["Si", 0.224, 0.3949, 0.4492], ["Si", 0.5037, 0.5004, 0.4407], ["Si", 0.392, 0.7986, 0.4376], ["Si", 0.6802, 0.8802, 0.4463], ["Si", 0.5885, 0.1939, 0.4412], ["Si", 0.8676, 0.3033, 0.4494], ["Si", 0.7843, 0.5915, 0.4398], ["Si", 0.0971, 0.7113, 0.4545], ["C", 0.2543, 0.2519, 0.4063], ["C", 0.3498, 0.9511, 0.4041], ["C", 0.451, 0.6496, 0.4049], ["C", 0.5487, 0.3472, 0.4054], ["C", 0.6513, 0.0401, 0.4094], ["C", 0.7423, 0.7483, 0.4065], ["C", 0.8416, 0.4449, 0.4063], ["C", 0.9524, 0.1597, 0.4118], ["C", 0.0464, 0.8551, 0.4121], ["C", 0.1452, 0.5483, 0.4149], ["Si", 0.0998, 0.2043, 0.3716], ["Si", 0.195, 0.9001, 0.3707], ["Si", 0.2936, 0.5979, 0.372], ["Si", 0.3993, 0.3002, 0.3691], ["Si", 0.5012, 0.9979, 0.3693], ["Si", 0.5975, 0.6999, 0.3683], ["Si", 0.6977, 0.3975, 0.3689], ["Si", 0.8038, 0.099, 0.3726], ["Si", 0.9001, 0.8019, 0.3722], ["Si", 0.9996, 0.4981, 0.3733], ["C", 0.15, 0.05, 0.3334], ["C", 0.45, 0.15, 0.3334], ["C", 0.35, 0.45, 0.3334], ["C", 0.65, 0.55, 0.3334], ["C", 0.55, 0.85, 0.3334], ["C", 0.85, 0.95, 0.3334], ["C", 0.75, 0.25, 0.3334], ["C", 0.05, 0.35, 0.3334], ["C", 0.95, 0.65, 0.3334], ["C", 0.25, 0.75, 0.3334], ["Si", 0.0, 0.0, 0.2964], ["Si", 0.3, 0.1, 0.2964], ["Si", 0.2, 0.4, 0.2964], ["Si", 0.5, 0.5, 0.2964], ["Si", 0.4, 0.8, 0.2964], ["Si", 0.7, 0.9, 0.2964], ["Si", 0.6, 0.2, 0.2964], ["Si", 0.9, 0.3, 0.2964], ["Si", 0.8, 0.6, 0.2964], ["Si", 0.1, 0.7, 0.2964], ["C", 0.25, 0.25, 0.2593], ["C", 0.35, 0.95, 0.2593], ["C", 0.45, 0.65, 0.2593], ["C", 0.55, 0.35, 0.2593], ["C", 0.65, 0.05, 0.2593], ["C", 0.75, 0.75, 0.2593], ["C", 0.85, 0.45, 0.2593], ["C", 0.95, 0.15, 0.2593], ["C", 0.05, 0.85, 0.2593], ["C", 0.15, 0.55, 0.2593], ["Si", 0.1, 0.2, 0.2223], ["Si", 0.2, 0.9, 0.2223], ["Si", 0.3, 0.6, 0.2223], ["Si", 0.4, 0.3, 0.2223], ["Si", 0.5, 1.0, 0.2223], ["Si", 0.6, 0.7, 0.2223], ["Si", 0.7, 0.4, 0.2223], ["Si", 0.8, 0.1, 0.2223], ["Si", 0.9, 0.8, 0.2223], ["Si", 1.0, 0.5, 0.2223], ["C", 0.15, 0.05, 0.1852], ["C", 0.45, 0.15, 0.1852], ["C", 0.35, 0.45, 0.1852], ["C", 0.65, 0.55, 0.1852], ["C", 0.55, 0.85, 0.1852], ["C", 0.85, 0.95, 0.1852], ["C", 0.75, 0.25, 0.1852], ["C", 0.05, 0.35, 0.1852], ["C", 0.95, 0.65, 0.1852], ["C", 0.25, 0.75, 0.1852], ["Si", 0.0, 0.0, 0.1482], ["Si", 0.3, 0.1, 0.1482], ["Si", 0.2, 0.4, 0.1482], ["Si", 0.5, 0.5, 0.1482], ["Si", 0.4, 0.8, 0.1482], ["Si", 0.7, 0.9, 0.1482], ["Si", 0.6, 0.2, 0.1482], ["Si", 0.9, 0.3, 0.1482], ["Si", 0.8, 0.6, 0.1482], ["Si", 0.1, 0.7, 0.1482], ["C", 0.25, 0.25, 0.1111], ["C", 0.35, 0.95, 0.1111], ["C", 0.45, 0.65, 0.1111], ["C", 0.55, 0.35, 0.1111], ["C", 0.65, 0.05, 0.1111], ["C", 0.75, 0.75, 0.1111], ["C", 0.85, 0.45, 0.1111], ["C", 0.95, 0.15, 0.1111], ["C", 0.05, 0.85, 0.1111], ["C", 0.15, 0.55, 0.1111], ["Si", 0.1034, 0.2048, 0.0724], ["Si", 0.1998, 0.905, 0.0749], ["Si", 0.3007, 0.5953, 0.0729], ["Si", 0.3988, 0.3009, 0.0709], ["Si", 0.5013, 0.9973, 0.0758], ["Si", 0.601, 0.6955, 0.0743], ["Si", 0.6977, 0.4004, 0.0736], ["Si", 0.802, 0.0992, 0.075], ["Si", 0.8997, 0.8016, 0.075], ["Si", 0.0006, 0.5017, 0.0741], ["C", 0.1561, 0.0564, 0.0341], ["C", 0.4531, 0.1412, 0.0385], ["C", 0.3507, 0.4498, 0.0289], ["C", 0.6484, 0.5486, 0.0347], ["C", 0.5537, 0.8479, 0.0392], ["C", 0.8545, 0.9512, 0.0364], ["C", 0.7521, 0.2468, 0.0383], ["C", 0.0529, 0.3568, 0.0349], ["C", 0.9475, 0.6543, 0.038], ["C", 0.2472, 0.7523, 0.0411], ["Si", 0.0033, 0.0105, 0.0001], ["Si", 0.3203, 0.0822, 0.9963], ["Si", 0.1872, 0.4272, 0.9918], ["Si", 0.511, 0.5104, 0.9885], ["Si", 0.3988, 0.7954, 0.0068], ["Si", 0.7039, 0.8905, 0.003], ["Si", 0.6036, 0.1862, 0.0046], ["Si", 0.8981, 0.3062, 0.003], ["Si", 0.8005, 0.5995, 0.0011], ["Si", 0.0976, 0.7125, 0.0054], ["O", 0.1787, 0.0429, 0.4715], ["O", 0.0088, 0.74, 0.8888], ["O", 0.5393, 0.2832, 0.7318], ["Al", 0.3864, 0.2523, 0.6152], ["O", 0.027, 0.6175, 0.8065], ["O", 0.8943, 0.8536, 0.5749], ["O", 0.9607, 0.0487, 0.7395], ["O", 0.3497, 0.9249, 0.9777], ["O", 0.8408, 0.6037, 0.5593], ["O", 0.0662, 0.2045, 0.6659], ["Y", 0.8833, 0.4085, 0.8052], ["Al", 0.1631, 0.279, 0.5493], ["O", 0.5349, 0.4805, 0.6193], ["O", 0.5079, 0.5485, 0.7159], ["Al", 0.1238, 0.864, 0.9104], ["O", 0.188, 0.8755, 0.7674], ["Al", 0.9038, 0.4297, 0.5513], ["Al", 0.5243, 0.4015, 0.6802], ["O", 0.4486, 0.1448, 0.4687], ["O", 0.722, 0.1172, 0.7676], ["O", 0.7883, 0.3036, 0.5737], ["O", 0.837, 0.9666, 0.8975], ["Al", 0.6507, 0.68, 0.7955], ["O", 0.3492, 0.1615, 0.9507], ["Y", 0.8505, 0.0719, 0.5601], ["Al", 0.5715, 0.8638, 0.5339], ["O", 0.9437, 0.3934, 0.7336], ["O", 0.3319, 0.4078, 0.7778], ["O", 0.6235, 0.9931, 0.5705], ["Al", 0.8912, 0.7488, 0.5233], ["O", 0.2545, 0.5534, 0.8767], ["O", 0.7224, 0.2346, 0.4706], ["Al", 0.1112, 0.7466, 0.668], ["O", 0.5715, 0.5211, 0.9331], ["O", 0.7, 0.7504, 0.7423], ["Y", 0.382, 0.769, 0.7411], ["O", 0.1952, 0.7731, 0.6096], ["O", 0.2604, 0.6583, 0.6883], ["O", 0.7338, 0.8396, 0.5003], ["Al", 0.665, 0.3569, 0.6117], ["O", 0.9207, 0.1927, 0.8243], ["Al", 0.6502, 0.8626, 0.6924], ["O", 0.2064, 0.2505, 0.8518], ["Y", 0.2172, 0.881, 0.5505], ["O", 0.342, 0.075, 0.6249], ["Y", 0.4007, 0.6728, 0.625], ["O", 0.9978, 0.7317, 0.7207], ["Al", 0.5063, 0.4395, 0.7646], ["O", 0.4287, 0.7867, 0.5557], ["O", 0.6564, 0.0391, 0.9744], ["Y", 0.3492, 0.065, 0.8817], ["O", 0.981, 0.4349, 0.8722], ["O", 0.8501, 0.4506, 0.9759], ["Al", 0.8593, 0.711, 0.6107], ["O", 0.9821, 0.6311, 0.644], ["O", 0.7523, 0.7486, 0.9753], ["Al", 0.2923, 0.2424, 0.7974], ["O", 0.6432, 0.5497, 0.4684], ["O", 0.3703, 0.4577, 0.4697], ["O", 0.3491, 0.348, 0.6646], ["O", 0.7161, 0.7195, 0.8499], ["O", 0.1816, 0.3533, 0.9427], ["Al", 0.2763, 0.3793, 0.8894], ["Al", 0.0344, 0.7754, 0.7763], ["Al", 0.546, 0.0223, 0.6281], ["O", 0.0679, 0.7657, 0.5091], ["O", 0.4997, 0.8532, 0.6531], ["O", 0.1396, 0.9399, 0.6762], ["O", 0.4726, 0.6955, 0.8062], ["O", 0.706, 0.0235, 0.6655], ["O", 0.1215, 0.0386, 0.9071], ["O", 0.2859, 0.8369, 0.8885], ["Al", 0.8731, 0.0528, 0.7906], ["O", 0.2661, 0.7534, 0.4687], ["Al", 0.0797, 0.5846, 0.8634], ["O", 0.429, 0.1278, 0.807], ["Al", 0.1591, 0.0761, 0.6357], ["O", 0.5612, 0.2114, 0.6229], ["O", 0.7232, 0.384, 0.6689], ["Al", 0.6829, 0.0452, 0.9082], ["O", 0.9198, 0.8849, 0.8105], ["Y", 0.8382, 0.1935, 0.6985], ["O", 0.2072, 0.1763, 0.749], ["O", 0.9127, 0.6485, 0.4692], ["Al", 0.858, 0.8197, 0.8637], ["Al", 0.1336, 0.0177, 0.7318], ["O", 0.4375, 0.6678, 0.9749], ["O", 0.6693, 0.4935, 0.7905], ["Al", 0.5437, 0.1125, 0.7596], ["Y", 0.8289, 0.5891, 0.7019], ["O", 0.5199, 0.8568, 0.4703], ["O", 0.7365, 0.7357, 0.6529], ["O", 0.4442, 0.3201, 0.8832], ["O", 0.0568, 0.3924, 0.5755], ["O", 0.141, 0.5846, 0.9741], ["O", 0.9222, 0.0169, 0.4929], ["O", 0.543, 0.9492, 0.8918], ["O", 0.9464, 0.159, 0.9746], ["O", 0.057, 0.8564, 0.9734], ["Y", 0.4642, 0.7128, 0.8819], ["Y", 0.1687, 0.3683, 0.7076], ["O", 0.0996, 0.0917, 0.5756], ["O", 0.5609, 0.3223, 0.9761], ["O", 0.5153, 0.952, 0.7331], ["O", 0.9134, 0.3814, 0.4941], ["Y", 0.9901, 0.2103, 0.8922], ["Al", 0.5869, 0.3464, 0.9153], ["O", 0.7144, 0.2239, 0.905], ["O", 0.1585, 0.3115, 0.49], ["O", 0.3312, 0.2904, 0.5628]]}, "definitions": "The barrier for holes is the channel's valence edge less the insulator's, and that for electrons is the insulator's conduction edge less the channel's. By our own rule, the glass's valence edge passes over one filled level for every 20 anions, which in oxides usually puts it 0.2 to 0.7 eV under the highest, and with nitrogen can put it further. Its conduction edge passes over up to as many empty levels that are spread over fewer than ten atoms.", "run_times": ["r²SCAN and HSE06 on the channel's crystal in our DFT code (8 atoms): 9 s on 16 vCPUs (AMD EPYC).", "melt, quench and vibrations of the glass with PET-MAD, 6 runs (115 atoms): 1,015 to 2,264 s each on 4 vCPUs (AMD EPYC, Intel Xeon).", "r²SCAN relaxation of the glass in our DFT code, 6 runs (115 atoms): 102 to 998 s each on 16 vCPUs (AMD EPYC, Intel Xeon).", "levels of the glass in our DFT code, once with HSE06 and twice with dielectric-dependent PBE0, 6 runs (115 atoms): 194 to 282 s each on 16 vCPUs (AMD EPYC, Intel Xeon).", "melt and quench of the insulator on the channel with PET-MAD, 10 runs (240 atoms): 453 to 1,575 s each on 16 vCPUs (AMD EPYC, Intel Xeon).", "r²SCAN relaxation of the stack in our DFT code, 10 runs (240 atoms): 89 to 199 s each on 16 vCPUs (Intel Xeon)."]}